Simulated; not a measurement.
{"formula": "Ag2CdIBr3", "space_group": "P1", "property": "refractive index and optical absorption", "method": {"name": "r²SCAN+rVV10 by independent particles, moved to HSE06's gap, without excitons, local fields, phonons or spin–orbit coupling", "program": "dft", "known_error": "In our tests on 54 crystals with direct gaps over 1.2 eV, it missed the refractive index measured below the gap by 3% on average, while Abbe numbers were about a quarter too high, and absorption near the edge was often only half the measured."}, "notes": ["If p, d or f levels of I form a band edge, spin–orbit coupling mixes them, which can shrink the spread between polarisations.", "The onsets share the error of HSE06's gap. In our tests on 80 compounds of Cu or Ag, HSE06 missed the measured gap by 0.35 eV on average, and was usually too narrow.", "The remaining notes are on the crystal's structure and ground state.", "r²SCAN+rVV10 puts Cu's and Ag's filled d levels too high, so such a compound's gap is typically 1 to 2 eV too narrow, and can close.", "With spin–orbit coupling a gap in r²SCAN+rVV10 is usually too narrow, so it needn't be nearer the real one than the gap without."], "caution": "Some of these results are doubtful; see the notes after them.", "structure": {"cell": {"a": 6.114, "b": 6.063, "c": 7.404, "alpha": 114.28, "beta": 114.93, "gamma": 90.18}, "sites": [["Ag", "1a", 0, 0, 0], ["Ag", "1a", 0.2512, 0.7408, 0.4913], ["Cd", "1a", 0.498, 0.5081, 0.9961], ["I", "1a", 0.642, 0.1481, 0.7129], ["Br", "1a", 0.1069, 0.6027, 0.7316], ["Br", "1a", 0.4114, 0.3689, 0.2547], ["Br", "1a", 0.8632, 0.8993, 0.2614]], "relaxed_in": "r²SCAN+rVV10", "starting_structure": "a calculated one from the Open Quantum Materials Database"}, "values": {"refractive_index_at_long_wavelengths": 2.0, "electronic_permittivity": 4.02, "refractive_index_at_589_nm": 2.08, "refractive_index_at_589_nm_by_polarisation": {"at 59° from a": 2.07, "at 24° from b": 2.08, "at 31° from c": 2.1}, "birefringence_at_long_wavelengths": 0.024, "birefringence_at_589_nm": 0.031, "abbe_number": 15, "onset_of_direct_absorption_at_1_per_μm_eV": 2.93, "onset_above_band_gap_eV": 0.08, "onset_of_direct_absorption_at_10_per_μm_eV": 4.25, "direct_absorption_at_589_nm_per_μm": 0, "efficiency_of_an_ideal_solar_cell_0.5_μm_thick_by_direct_absorption_percent": 5.5}, "ground_state": {"method": "r²SCAN+rVV10", "program": "dft", "energy_above_hull_meV_per_atom": 73, "magnetic_order": "none"}, "notes_on_the_results": {"notes": ["Every transition is moved up by 0.80 eV, which makes the least direct gap 2.85 eV, as in HSE06. That is also its band gap.", "The transition across r²SCAN+rVV10's least direct gap, at Γ, is allowed: its Kane energy 2|p|²/m is 1.55 eV, as a mean over polarisations. Another strong transition lies only 0.11 eV higher, and isn't counted.", "Some polarisation reaches 1 per μm at 2.86 eV, and at 2.99 eV all of them do, a spread of 0.13 eV. The first polarisation lies at 24° from c and the last at 44° from a, 89° apart.", "Up to 10 eV, the mean ε₂, smoothed by 0.1 eV, has a peak of 6.3 at 8.8 eV.", "Sunlight (AM1.5G) offers 2.8 mA/cm² above the band gap of 2.85 eV, of which a film 500 nm thick on a mirror, with no reflection at its front, absorbs 2.4. With only the radiative loss of a perfect absorber with that gap, a film's efficiency would be 5.5%.", "Spin–orbit coupling, which is left out, narrows the least direct gap by 0.16 eV, and may move the onsets by as much. The Abbe number would be lower, with the edge so near to blue light."]}, "run_times": {"this_property": ["HSE06 single point with band energies (7 atoms, 48 k-points, bands at 4 k-points): 30 s on 16 vCPUs (Intel Xeon).", "r²SCAN+rVV10 single point with independent-particle optics (7 atoms, 96 k-points, 48-point k-mesh for the optics, 87 bands, k·p interpolation between the k-points): 97 s on 4 vCPUs (Intel Xeon).", "r²SCAN+rVV10 single point with independent-particle optics (7 atoms, 96 k-points, 1 k-point for the optics, 15 empty bands): 77 s on 4 vCPUs (Intel Xeon).", "Together these used 20 vCPU-minutes."]}}